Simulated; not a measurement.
{"formula": "FeCo5", "space_group": "P-1", "property": "relaxed structure and formation energy", "method": {"name": "r²SCAN", "program": "dft", "known_error": "On magnetic metals in our tests, it missed measured formation enthalpies by 0.08 eV per atom and volumes by 2% on average. Its competing phases and elements may have used any of our builds. Put on one zero, their energies agreed within 0.13 meV per atom in nine of ten, but about one magnetic run in fifty ended in another state."}, "notes": ["A learned potential took the relaxation's first steps, and DFT finished it. No distortion of lower symmetry was looked for, except any that an order of spins or orbitals brings, so the crystal may be unstable against one.", "The hull is built from a list of measured and predicted phases of these elements, in the same method. Most of those were relaxed by a learned potential and then loosely by DFT, which in a few left the potential's cell as it was.", "In our tests the cohesive energies of 22 transition metals missed by 0.4 eV per atom on average, and a compound carries its elements' errors in proportion.", "The states at the Fermi level are averaged over about 0.1 eV.", "A label such as Co1 counts that element's sites, in the structure's order.", "The formation energy is relative to ferromagnetic bcc Fe and ferromagnetic fcc Co (lower in r²SCAN than its usual form).", "r²SCAN puts the magnetic metals Cr, Fe and Co too low in energy beside many of their compounds, so one that has been made can seem unstable, most of all where that element is among its competing phases. In our tests, the formation energies of CoSb, Co₂P, Zr₂Co, HfCo₂, FeGe, FeSi and Cr₃Si lay about 0.1 to 0.2 eV per atom above measured ones, but those of Pt's alloys with Cr or Fe (CrPt₃, FePt, FePt₃ and Fe₃Pt) lay about as far below.", "r²SCAN can give a metal moments that are too large, or that the real one lacks, and can choose the wrong order."], "structure": {"cell": {"a": 2.436, "b": 4.663, "c": 6.123, "alpha": 77.94, "beta": 82.46, "gamma": 79.98}, "sites": [["Fe", "1a", 0, 0, 0], ["Co", "1e", 0.5, 0.5, 0], ["Co", "2i", 0.1631, 0.167, 0.334], ["Co", "2i", 0.3293, 0.3334, 0.6682]], "relaxed_in": "r²SCAN", "before_relaxation": {"source": "a calculated one from the Alexandria database", "space_group": "P-1", "cell": {"a": 2.448, "b": 4.841, "c": 6.019, "alpha": 77.11, "beta": 79.27, "gamma": 75.71}, "sites": [["Fe", "1a", 0, 0, 0], ["Co", "1e", 0.5, 0.5, 0], ["Co", "2i", 0.0645, 0.1727, 0.3296], ["Co", "2i", 0.304, 0.3235, 0.656]]}}, "values": {"formation_energy_eV_per_atom": -0.056, "energy_above_hull_meV_per_atom": 17, "cohesive_energy_eV_per_atom": 4.77, "band_gap_eV": 0.0, "states_at_fermi_level_per_eV_per_atom": 0.81, "unenhanced_sommerfeld_coefficient_mJ_per_K2_per_mol_of_atoms": 1.91, "density_g_per_cm3": 8.73, "volume_Å3_per_atom": 11.11, "magnetic_order": "ferromagnetic", "kind_of_order_is_decided_in_this_method": true, "net_moment_μB_per_formula_unit": 12.42, "dimensions_of_bonding": 3, "is_polar": false, "nearest_neighbours_Å": {"Co–Co": 2.42, "Fe–Co": 2.42}, "neighbours": {"Fe": "12 Co (6 at 2.42 to 2.44 and 6 at 2.81 to 2.82 Å) and 2 Fe at 2.44 Å", "Co1": "10 Co (6 at 2.43 to 2.44 and 4 at 2.80 to 2.81 Å) and 4 Fe (2 at 2.44 and 2 at 2.81 Å)", "Co2": "12 Co (7 at 2.42 to 2.44 and 5 at 2.81 to 2.82 Å) and 2 Fe at 2.44 and 2.82 Å", "Co3": "2 Fe at 2.42 and 2.81 Å and 12 Co (7 at 2.43 to 2.45 and 5 at 2.80 to 2.82 Å)"}, "lowest_mixture_of_other_formulas": [{"formula": "Co", "share_of_atoms": 0.611}, {"formula": "Fe3Co4", "space_group": "I4/mmm", "share_of_atoms": 0.389, "formation_energy_eV_per_atom": -0.189, "structure_is_from": "Alexandria"}], "energy_above_that_mixture_meV_per_atom": 17}, "notes_on_the_results": {"notes": ["Another structure of this formula, one from Alexandria in space group Cmmm, lies 42 meV per atom above the crystal."]}, "run_times": {"relaxation_and_ground_state": ["The learned potential PET-OMat, first guess at the structure, which DFT may not use (6 atoms): 7 s on 4 vCPUs (Intel Xeon).", "r²SCAN single point, 2 runs (6 atoms): 22 s (672 k-points, light settings) and 30 s (150 k-points, spin-polarised) on 4 vCPUs (Intel Xeon).", "r²SCAN single point, 37 runs (spin-polarised): from 8 s (6 atoms, 672 k-points, light settings) to 50 s (12 atoms, 336 k-points, light settings) on 16 vCPUs, summing to 11 min.", "r²SCAN relaxation, 4 runs (spin-polarised): from 20 s (6 atoms, 624 k-points, 7 steps) to 63 s (12 atoms, 320 k-points, 6 steps) on 16 vCPUs, summing to 3.2 min.", "r²SCAN single point with band energies, 3 runs (6 atoms, 1,400 k-points, bands at 524 k-points, spin-polarised): 38 to 50 s each on 16 vCPUs (Intel Xeon), summing to 2.1 min.", "Together these used 4.4 vCPU-hours."]}}